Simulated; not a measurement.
{"formula": "FrGaGe", "space_group": "P-6m2", "property": "band gap", "method": {"name": "HSE06, without phonons or spin–orbit coupling, but for the values that name the coupling", "program": "dft", "known_error": "In our tests on 27 semiconductors to which it gave under 1 eV, HSE06 missed the measured gap by 0.2 eV on average."}, "notes": ["The change that spin–orbit coupling makes to the gap is from HSE06 made self-consistent with it.", "In our tests on 16 gaps under 4 eV, HSE06 with the coupling was 0.2 eV narrower than measured on average, and it can be 1 eV narrower in an ionic crystal.", "The remaining notes are on the crystal's structure and ground state.", "Rough estimates, from structures that learned potentials relaxed, put some other structures of this formula higher, and DFT didn't calculate them.", "Nearly all the compounds of Fr from which the hull is built are copies of like elements' compounds, so a missing competing phase is likelier than usual."], "caution": "Some of these results are doubtful; see the notes after them.", "values": {"band_gap_eV": 0.13, "gap_type": "indirect", "valence_top_at": "H", "conduction_bottom_at": "Γ", "least_direct_gap_eV": 0.43, "least_direct_gap_at": "Γ", "band_gap_with_spin_orbit_eV": 0.0}, "structure": {"cell": {"a": 4.272, "c": 6.352}, "sites": [["Fr", "1a", 0, 0, 0], ["Ga", "1d", "1/3", "2/3", 0.5], ["Ge", "1f", "2/3", "1/3", 0.5]], "relaxed_in": "r²SCAN", "starting_structure": "a guess, made by putting other elements into another crystal's structure, with its cell estimated from like compounds, by learned potentials and a fit to DFT's volumes"}, "ground_state": {"method": "r²SCAN", "program": "dft", "energy_above_hull_meV_per_atom": 0, "band_gap_eV": 0.0, "band_gap_with_spin_orbit_eV": 0.0, "magnetic_order": "none"}, "notes_on_the_results": {"notes": ["With the coupling, any gap is under 0.05 eV.", "The remaining notes are on the crystal's structure and ground state.", "The ground state's bands, in r²SCAN, touch or overlap only slightly, and that functional can close a real gap."]}, "run_times": {"this_property": ["HSE06 single point with band energies, 2 runs (3 atoms, 245 k-points): 16 s (bands at 7 k-points) and 23 s (bands at 3 k-points) on 16 vCPUs (AMD EPYC).", "HSE06+SOC single point with band energies (3 atoms, 245 k-points, bands at 2 k-points): 98 min on 32 vCPUs (Intel Xeon).", "Together these used 52 vCPU-hours."]}}